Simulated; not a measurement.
{"formula": "Ag5S2F2", "space_group": "C2/m", "property": "relaxed structure and formation energy", "method": {"name": "r²SCAN", "program": "dft", "known_error": "On compounds other than oxides and halides in our tests, it missed measured formation enthalpies by 0.06 eV per atom and volumes by 1.6% on average. Its competing phases and elements may have used any of our builds. Put on one zero, their energies agreed within 0.13 meV per atom in nine of ten, but about one magnetic run in fifty ended in another state."}, "notes": ["A learned potential took the relaxation's first steps, and DFT finished it. No distortion of lower symmetry was looked for, except any that an order of spins or orbitals brings, so the crystal may be unstable against one.", "The hull is built from a list of measured and predicted phases of these elements, in the same method. Most of those were relaxed by a learned potential and then loosely by DFT, which in a few left the potential's cell as it was.", "In our tests the cohesive energies of 22 transition metals missed by 0.4 eV per atom on average, and a compound carries its elements' errors in proportion.", "The states at the Fermi level are averaged over about 0.1 eV.", "A label such as Ag1 counts that element's sites, in the structure's order.", "The formation energy is relative to fcc Ag, orthorhombic S₈ and F₂ molecules.", "Our list of phases has no other structure of this formula, so none was compared."], "values": {"formation_energy_eV_per_atom": -0.592, "energy_above_hull_meV_per_atom": 13, "cohesive_energy_eV_per_atom": 3.04, "band_gap_eV": 0.0, "states_at_fermi_level_per_eV_per_atom": 0.19, "unenhanced_sommerfeld_coefficient_mJ_per_K2_per_mol_of_atoms": 0.45, "density_g_per_cm3": 6.55, "volume_Å3_per_atom": 18.06, "magnetic_order": "none", "dimensions_of_bonding": 3, "is_polar": false, "nearest_neighbours_Å": {"Ag–F": 2.22, "Ag–S": 2.41}, "neighbours": {"Ag1": "2 S at 2.41 Å (180° apart) and 4 Ag (2 at 2.82 and 2 at 3.05 Å)", "Ag2": "3 F (1 at 2.22 and 2 at 2.57 Å), 2 S at 2.46 and 2.71 Å and 2 Ag at 2.82 and 2.91 Å", "Ag3": "2 F at 2.42 and 2.48 Å, 3 S (2 at 2.57 and 1 at 2.67 Å) and 1 Ag at 3.05 Å", "S": "6 Ag at 2.41 to 2.71 Å", "F": "5 Ag at 2.22 to 2.57 Å"}, "lowest_mixture_of_other_formulas": [{"formula": "Ag3SF2", "space_group": "Immm", "share_of_atoms": 0.667, "formation_energy_eV_per_atom": -0.845, "structure_is_from": "Alexandria"}, {"formula": "Ag2S", "space_group": "Cmcm", "share_of_atoms": 0.333, "formation_energy_eV_per_atom": -0.125, "structure_is_from": "the Materials Project"}], "energy_above_that_mixture_meV_per_atom": 13}, "structure": {"cell": {"a": 9.633, "b": 5.13, "c": 7.315, "beta": 115.98}, "sites": [["Ag", "2a", 0, 0, 0], ["Ag", "4i", 0.1192, 0, 0.4282], ["Ag", "4i", 0.3517, 0, 0.2108], ["S", "4i", 0.1554, 0, 0.8167], ["F", "4i", 0.3752, 0, 0.5623]], "relaxed_in": "r²SCAN", "before_relaxation": {"source": "a calculated one from the Alexandria database", "space_group": "C2/m", "cell": {"a": 9.993, "b": 5.199, "c": 7.404, "beta": 116.95}, "sites": [["Ag", "2a", 0, 0, 0], ["Ag", "4i", 0.1183, 0, 0.4328], ["Ag", "4i", 0.3548, 0, 0.2071], ["S", "4i", 0.15, 0, 0.8189], ["F", "4i", 0.3705, 0, 0.5578]]}}, "notes_on_the_results": {"notes": ["Through its 2 S, Ag1 shares corners with 10 Ag (Ag–S–Ag 71 to 139°). Through its 2 S and 3 F, Ag2 shares edges with 7 Ag, and corners with 8 Ag (Ag–S/F–Ag 71 to 177°). Through its 3 S and 2 F, Ag3 shares edges with 7 Ag, and corners with 9 Ag (Ag–S/F–Ag 74 to 172°).", "The relaxed crystal is itself among the listed phases, one from Alexandria.", "No lower state came from starting with parallel spins."]}, "run_times": {"relaxation_and_ground_state": ["The learned potential PET-MAD, first guess at the structure, which DFT may not use (9 atoms): 13 s on 4 vCPUs (AMD EPYC).", "r²SCAN single point, 4 runs (9 atoms): from 11 s (192 k-points, light settings) to 23 s (192 k-points, spin-polarised, light settings) on 4 vCPUs, summing to 71 s.", "r²SCAN single point (9 atoms, 540 k-points): 10 s on 16 vCPUs (AMD EPYC).", "r²SCAN relaxation (9 atoms, 240 k-points, 5 steps): 9 s on 16 vCPUs (AMD EPYC).", "r²SCAN single point with band energies (9 atoms, 288 k-points, bands at 447 k-points): 10 s on 16 vCPUs (AMD EPYC).", "Together these used 13 vCPU-minutes."]}}